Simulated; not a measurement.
{"property": "capture of carriers at a defect's level", "host": "rutile SnO₂", "formula": "SnO2", "space_group": "P4_2/mnm", "defect": "Pt on a site of Sn", "symbol": "Pt_Sn", "level": "(+1/0)", "series": ["Capture at the levels of Pt_Sn in rutile SnO₂", "Capture at the (+1/0) level of Pt_Sn in rutile SnO₂, alone and with a neighbouring defect", "Capture at the (+1/0) level of defects on a site of Sn in rutile SnO₂", "Capture at the (+1/0) level of Pt on a cation's site, in several hosts"], "method": "Every value is calculated by DFT, and not measured, in our plane-wave PAW DFT code. Each is under its method's name: the screened hybrid HSE06; DD-r²SCAN, which is r²SCAN with a share of 1/ε∞ = 0.243 of unscreened exact exchange; the middle-range hybrid HISS; or plain r²SCAN, whose gap is too narrow. The cell has 120 sites, on r²SCAN's lattice, with one mean-value k-point and smooth cutoffs centred on 510 eV (HSE06 and HISS) and 570 eV (DD-r²SCAN and r²SCAN). Each charge's start came from a search of many sites, shapes and spins in r²SCAN and HSE06. HSE06 relaxed those starts. To find two states that a downhill path joins, one charge's structure is then given the other charge and relaxed. Each method relaxed both states at those spins, and followed each along the line through the minima, with closed shells kept unpolarised. Lower electronic states were searched for at both minima's structures, and not at the other points. The points take a looser SCF tolerance than the default, which moved a test's energy by under 0.2 meV. Where the carrier leaves its orbital on the defect, the difference of the two curves is extended as a straight line. Levels have Kumagai and Oba's correction (Phys. Rev. B 89, 195205), and count from that method's own band edges. The ions beyond the cell are added, as a second vibration that a point charge displaces, to the relaxation energies, Huang–Rhys factors, light, barriers and cross-sections. Cross-sections follow Alkauskas, Yan and Van de Walle (Phys. Rev. B 90, 075202), on each method's anharmonic curves. All take HSE06's electron–phonon coupling with the bands within 26 meV of the edge, uncorrected for the cell's charge, and a point charge's Sommerfeld factor at HSE06's harmonic mean mass. That analysis is by our own code. There is no spin–orbit coupling, dispersion term, vibrational entropy or narrowing of the gap by vibrations.", "lab_check": {"result": "This kind missed most of the marks that were set before it was compared with measurements. Only its levels passed. The figures are HSE06's, mostly for Si, Ge and GaN, and no gate oxide or silicon nitride was checked.", "levels": "Passed in HSE06 and DD-r²SCAN, and missed in the other two. 55 of 57 were found, and missed by 0.13 eV on average (10% of the gap), and by up to 0.67. DD-r²SCAN's missed by 0.13, HISS's by 0.18 and r²SCAN's by 0.28. Differences within a host missed by 0.14 eV, which is 90% of their mean size, though those over 0.2 eV had the right sign in 93% of pairs. The only three in oxides (Ga₂O₃ and ZnO) were all about 0.4 eV too shallow (34 to 71% of their depth). HSE06's gaps of GaN and AlN are 8% too narrow, and the other hybrids' 5 to 16% too wide. Oxides' gaps may be further off.", "relaxation_energies": "Missed. 20 were too large by 0.17 eV on average (53% of the measured mean), as an offset and not a factor, and the other hybrids' were larger still. In GaN about 0.07 eV of that comes from how the measured ones are defined. Changes within a host were good to 28%, and those over 0.1 eV had the right sign in 96% of pairs. Ten phonon energies were 37% too low, largely as they leave out the ions beyond the cell.", "light": "Missed. All 16 energies were too low, by 0.45 eV on average (17%; DD-r²SCAN's missed by 12% and HISS's by 11%) and by up to 1.3 in ZnO, though changes over 0.2 eV within a host all had the right sign. Ten widths in GaN were within 11% on average, but their order was unreliable.", "cross_sections": "Missed badly. 30 of 44 got a value. The 16 that release under three times their relaxation energy were off by a median factor of 10, and by up to 10⁵. The other 14 were off by a median factor of about 6,000, and by up to 10¹⁰ or more, nearly all too low, as were all 7 at attractive centres.", "barriers": "Missed. The cross-sections' own had a value for only 11, which missed by 0.02 eV on average, or as much as their size. Of the 16 classical barriers on the curves, 8 were under 0.1 eV, and the rest were 0.12 to 2.3 eV. So a high barrier or a small cross-section here doesn't show that the real capture is slow."}, "known_error": "A random sample, of 69 levels of 25 defects, was repeated in HSE06 in a cell about twice as large, at one k-point. In gaps over 2 eV the levels moved by 0.3% of the gap on average, the relaxation energies by 1.5% of their mean and the barriers by 5% of theirs. In narrower gaps those were 1.3%, 7% and 27%, the last mostly in a few cases. Cross-sections typically moved under twofold, but at worst by over 10⁵ (in Ge). By the later, fuller set of those repeats, about one in nine distances between the minima, and one in seven Huang–Rhys factors, moved by 10% or more. Searching 26 crossings in all coordinates changed their barriers by about 20% of their mean, and lowered 5 by over 0.1 eV. In a small cell, VASP's HSE06 repeated 172 sums of the two relaxation energies to 0.3% of their mean in the wider gaps, and to 0.5% in the narrower. In one more it ended in another electronic state, and was 55% higher. A barrier that rests on an extended curve is rough. Searching 47 defects again, with three times the random moves, found a state that was over 0.1 eV lower at 5 of their 154 stable charges (3%), all in oxides.", "definitions": "Q is the mass-weighted distance along the straight line from the higher charge's minimum (x = 0) to the lower's (x = 1). A charge's relaxation energy is its energy at the other's structure above its own minimum. Its phonon energy is from the cell's curvature along Q about that minimum, and its Huang–Rhys factor counts the phonons in its relaxation. A barrier on the curves is the least classical energy at which the two states meet, with the carrier at its band's edge. Tunnelling or a crossing off the line can make a real activation energy far lower, and a repulsive centre's field adds to it. Marcus's is (released − λ)²/4λ, for the mean relaxation energy λ, where the two are within twofold. A capture is inverted if it releases more than the final charge's relaxation energy. Light's energies are vertical ones, between the level and that band's edge. They're given where they lie in the gap and both charges keep the carrier on the defect, and don't show that it glows. A width is at half height, for a Gaussian. It takes one vibration along the line for all those in the cell, and so is narrower than they would give wherever soft and stiff ones both take part. A cross-section is for direct capture by many phonons alone, into one final structure, and is the coefficient over √(3kT/m), with the density-of-states mass. It leaves out capture through excited or hydrogen-like states, other vibrations, Auger capture and light, so a real one can be far larger. The carrier is taken to be in its band, though many oxides trap holes by themselves. A host's atom between the sites, with an empty site beside it, has sometimes just swung aside by about 1 Å, with its bonds whole. A small v is a vacancy.", "band_gap_eV": {"HSE06": 2.86, "DD-r²SCAN": 3.99, "HISS": 4.05, "r²SCAN": 1.78}, "level_above_valence_band_eV": {"HSE06": 0.82, "DD-r²SCAN": 1.24, "HISS": 1.09, "r²SCAN": 0.34}, "distance_between_the_minima_u½Å": {"HSE06": 1.21, "DD-r²SCAN": 1.21, "HISS": 1.23, "r²SCAN": 1.12}, "longest_move_of_an_atom_Å": {"HSE06": 0.07, "DD-r²SCAN": 0.08, "HISS": 0.09, "r²SCAN": 0.06}, "part_of_each_relaxation_energy_from_ions_beyond_the_cell_eV": 0.28, "states": [{"charge": 1, "net_spin_μB": 1, "structure_in_HSE06": "One Pt lies on a 6-fold site of Sn, with 6 O at 1.94 to 1.99 Å.", "relaxation_energy_eV": {"HSE06": 0.68, "DD-r²SCAN": 0.72, "HISS": 0.77, "r²SCAN": 0.56}, "phonon_energy_meV": {"HSE06": 48, "DD-r²SCAN": 50, "HISS": 52, "r²SCAN": 44}, "Huang_Rhys_factor": {"HSE06": 12.0, "DD-r²SCAN": 12.0, "HISS": 13.0, "r²SCAN": 10.0}}, {"charge": 0, "net_spin_μB": 0, "structure_in_HSE06": "One Pt lies on a 6-fold site of Sn, with 6 O at 2.01 to 2.02 Å.", "relaxation_energy_eV": {"HSE06": 0.74, "DD-r²SCAN": 0.78, "HISS": 0.84, "r²SCAN": 0.62}, "phonon_energy_meV": {"HSE06": 52, "DD-r²SCAN": 54, "HISS": 56, "r²SCAN": 48}, "Huang_Rhys_factor": {"HSE06": 12.0, "DD-r²SCAN": 13.0, "HISS": 14.0, "r²SCAN": 11.0}}], "electron_capture": {"reaction": "Pt_Sn(+1) + e⁻ → Pt_Sn(0)", "centre": "attractive", "energy_released_eV": {"HSE06": 2.04, "DD-r²SCAN": 2.75, "HISS": 2.96, "r²SCAN": 1.44}, "Marcus's_barrier_eV": {"HSE06": 0.64, "DD-r²SCAN": 1.33, "HISS": 1.43, "r²SCAN": 0.31}, "emitted_light_eV": {"HSE06": 1.31, "DD-r²SCAN": 1.96, "HISS": 2.12, "r²SCAN": 0.82}, "its_width_at_0_K_eV": {"HSE06": 0.51, "DD-r²SCAN": 0.53, "HISS": 0.55, "r²SCAN": 0.46}, "absorbed_light_that_frees_the_carrier_eV": {"HSE06": 2.72, "DD-r²SCAN": 3.46, "HISS": 3.73}, "doubts_on_the_cross_section": "The coupling along the line is very weak, as it is where symmetry forbids it, so other vibrations, or a band just past the edge, may carry the capture. An attractive centre often captures much faster through its hydrogen-like states.", "direct_multiphonon_cross_section_at_300_K_cm²": {"HSE06": 5.9e-22, "DD-r²SCAN": "under 1e-24", "HISS": "under 1e-24", "r²SCAN": 9e-20}, "in_HSE06": {"coupling_eV_per_u½Å": 0.0011, "coupling_taken_at": "Pt_Sn(0)", "Sommerfeld_factor_at_300_K": 7.0, "coefficient_at_300_K_cm³_per_s": 1.4e-14, "cross_section_cm²": {"150 K": 3.2e-22, "450 K": 1.9e-21}, "its_activation_energy_near_300_K_eV": 0.06}}, "hole_capture": {"reaction": "Pt_Sn(0) + h⁺ → Pt_Sn(+1)", "centre": "neutral", "energy_released_eV": {"HSE06": 0.82, "DD-r²SCAN": 1.24, "HISS": 1.09, "r²SCAN": 0.34}, "barrier_on_the_curves_eV": {"HSE06": 0.01, "HISS": 0.04, "r²SCAN": 0.03}, "Marcus's_barrier_eV": {"HSE06": 0.0, "DD-r²SCAN": 0.08, "HISS": 0.03, "r²SCAN": 0.03}, "emitted_light_eV": {"HSE06": 0.14, "DD-r²SCAN": 0.52, "HISS": 0.32}, "absorbed_light_that_frees_the_carrier_eV": {"HSE06": 1.55, "DD-r²SCAN": 2.02, "HISS": 1.93, "r²SCAN": 0.95}, "direct_multiphonon_cross_section_at_300_K_cm²": {"HSE06": 1.2e-14, "DD-r²SCAN": 1.6e-15, "HISS": 6.6e-15, "r²SCAN": 5.2e-15}, "its_range_among_the_hybrids_in_decades": 0.9, "in_HSE06": {"coupling_eV_per_u½Å": 0.06, "coupling_taken_at": "Pt_Sn(+1)", "Sommerfeld_factor_at_300_K": 1.0, "coefficient_at_300_K_cm³_per_s": 1.2e-07, "cross_section_cm²": {"150 K": 1.7e-14, "450 K": 9.7e-15}, "its_activation_energy_near_300_K_eV": -0.01}}, "agreement_between_methods": {"the_level_lies": {"in the gap's lower half": "HSE06, DD-r²SCAN, HISS and r²SCAN"}, "the_lower_barrier_on_the_curves_is": {"the hole's": "HSE06, DD-r²SCAN, HISS and r²SCAN"}, "the_electron's_capture_is": {"inverted": "HSE06, DD-r²SCAN, HISS and r²SCAN"}, "the_hole's_capture_is": {"inverted": "HSE06, DD-r²SCAN and HISS", "not inverted": "r²SCAN"}, "range_of_λ_among_the_hybrids_as_percent_of_its_mean": 13}, "atoms_in_HSE06": {"orbital_that_takes_the_carrier": "By Löwdin's projections at x = 0.5 and one k-point, which can make like atoms differ, it has 41% on Pt1 (mostly d), 17% on O1 (mostly p) and 17% on O2 (mostly p), and 1% on the half of the atoms that is furthest from the defect.", "bonds_and_near_distances_that_change_most_Å_from_+1_to_0": ["Sn3–O1 2.158 → 2.077", "Sn4–O1 2.158 → 2.077", "Sn2–O2 2.158 → 2.077", "Sn1–O2 2.158 → 2.077", "O1–Pt1 1.939 → 2.013", "O2–Pt1 1.940 → 2.012"], "columns": "atom | place at x = 0, in Å from the defect's middle | move to x = 1, in Å | moments at x = 0 and 1, in μB | Bader charges likewise", "nearest_atoms": ["Pt1 | 0.00 0.00 0.00 | 0.00 0.00 0.00 | 0.44 0.00 | 1.96 1.76", "O1 | 1.37 1.37 0.00 | 0.05 0.05 0.00 | 0.20 0.00 | -1.06 -1.17", "O2 | -1.37 -1.37 0.00 | -0.05 -0.05 0.00 | 0.19 0.00 | -1.06 -1.17", "O3 | -0.89 0.89 1.54 | -0.01 0.01 0.02 | 0.03 0.00 | -1.13 -1.17", "O4 | 0.89 -0.89 -1.54 | 0.01 -0.01 -0.02 | 0.03 0.00 | -1.13 -1.17", "O5 | 0.89 -0.89 1.54 | 0.01 -0.01 0.02 | 0.03 0.00 | -1.13 -1.17", "O6 | -0.89 0.89 -1.54 | -0.01 0.01 -0.02 | 0.03 0.00 | -1.13 -1.17", "Sn1 | -2.38 -2.38 -1.62 | 0.01 0.02 0.02 | 0.00 0.00 | 2.63 2.63", "Sn2 | -2.38 -2.38 1.62 | 0.01 0.02 -0.02 | 0.00 0.00 | 2.63 2.63", "Sn3 | 2.38 2.38 1.62 | -0.01 -0.02 -0.02 | 0.00 0.00 | 2.63 2.63", "Sn4 | 2.38 2.38 -1.62 | -0.02 -0.02 0.02 | 0.00 0.00 | 2.63 2.63"]}, "curves_in_HSE06": {"columns": "x | Q in u½Å | the cell's energy in eV above its own minimum, of Pt_Sn(+1) | of Pt_Sn(0). Brackets mark a point that the curve leaves out, as one charge's electrons are changing their state there or before it, and a dash one that wasn't obtained.", "points": ["-2.48 | -2.98 | 2.613 | (5.464)", "-1.84 | -2.22 | 1.409 | 3.642", "-1.22 | -1.47 | 0.606 | 2.218", "-0.59 | -0.72 | 0.142 | 1.149", "0.00 | 0.00 | 0.000 | 0.455", "0.25 | 0.30 | 0.025 | 0.256", "0.50 | 0.60 | 0.099 | 0.114", "0.75 | 0.90 | 0.222 | 0.029", "1.00 | 1.21 | 0.395 | 0.000", "1.55 | 1.87 | 0.946 | 0.142", "2.13 | 2.57 | (1.542) | 0.606", "2.71 | 3.27 | – | 1.408", "3.31 | 3.99 | – | 2.610"]}, "host_crystal": {"primitive_cell_Å": ["0.0000 0.0000 3.2007", "4.7596 0.0000 0.0000", "0.0000 4.7596 0.0000"], "supercell_matrix": [[-2, 2, -1], [2, -1, -2], [-2, -2, 1]], "nearest_image_Å": 12.4, "means_over_directions_in_r²SCAN": {"optical_permittivity": 4.12, "static_permittivity": 11.2, "mean_longitudinal_optical_phonon_meV": 79}, "masses_of_one_band_and_valley_in_HSE06": {"electron": {"density_of_states": 0.23, "harmonic_mean": 0.23}, "hole": {"density_of_states": 1.4, "harmonic_mean": 1.4}}}, "run_times": ["HSE06 relaxation and search for lower electronic states in our DFT code, 3 runs (120 atoms): 19 to 24 s each on one H100.", "HSE06 in our DFT code: both charges' relaxations, the points of both curves, and the searches for lower electronic states (120 atoms): 138 s on one H100.", "HSE06 relaxation of the perfect supercell, and band edges in the primitive cell, in our DFT code (120 atoms): 16 s on one H200.", "HSE06 electron–phonon couplings with the band edges in our DFT code (120 atoms): 103 s on one H100.", "DD-r²SCAN in our DFT code: both charges' relaxations, the points of both curves, and the searches for lower electronic states (120 atoms): 269 s on one H100.", "DD-r²SCAN relaxation of the perfect supercell, and band edges in the primitive cell, in our DFT code (120 atoms): 13 s on one H100.", "HISS in our DFT code: both charges' relaxations, the points of both curves, and the searches for lower electronic states (120 atoms): 243 s on one H100.", "HISS relaxation of the perfect supercell, and band edges in the primitive cell, in our DFT code (120 atoms): 22 s on one H200.", "r²SCAN in our DFT code: both charges' relaxations, the points of both curves, and the searches for lower electronic states (120 atoms): 598 s on 32 vCPUs (AMD EPYC 9755).", "r²SCAN relaxation of the perfect supercell, and band edges in the primitive cell, in our DFT code (120 atoms): 16 s on 32 vCPUs (AMD EPYC 9755)."]}